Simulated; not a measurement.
{"material": "Ni₃Sb on AlAs(001)", "family": "metallic compounds on III–V and II–VI semiconductors", "design": {"semiconductor": "AlAs", "face": "(001)", "contact": "Ni3Sb"}, "name": "Ni₃Sb on AlAs(001)", "semiconductor": "AlAs", "semiconductor_face": "(001)", "contact": "Ni3Sb", "contact_structure": "relaxed from COD 1537947", "contact_space_group": "Pmmn", "spin": "none, so any magnetic order is left out", "terminating_element": null, "segregated_element": null, "method": "Periodic cells of alternating semiconductor and contact, each with two interfaces and its own orientation of the contact, which takes the strain. The learned potential PET-MAD chose each cell's endings and arrangement. Our DFT code then relaxed all but the semiconductor's middle in r²SCAN (PAW, 480 eV). A barrier joins r²SCAN's Fermi level to the bulk's HSE06 band edges through the electrostatic potential in that middle, with spin–orbit coupling in the valence edge. It and the interface energy are means of the cell's two interfaces. The interface energy is against the bulk semiconductor and the strained contact, whose strain energy is the learned potential's, at the chemical potentials given, which are in the middle of any range that is left free, and against the pure element for any added atoms. That with no reservoir has each cell at the potentials that favour it least, of those that the two crystals allow. A relaxation has settled once its forces are under 0.12 eV/Å and the next step promises under 0.03 eV, or once they are under 0.35 eV/Å and two steps have gained under 0.03 eV.", "check_against_measurements": {"summary": "This method failed its comparison with measurements on such contacts. Against 47 published barriers of cleanly laid contacts on III–V crystals, nearly all pure metals and two on an antimony-covered face, it was 0.30 eV off (root mean square), and 0.19 eV too low on average. The difference between two contacts on one crystal was 0.22 eV off, which is worse than the 0.17 eV of predicting none, though the difference between two semiconductors under one metal did beat that. These compounds, the ordered alloys and interface energies are unchecked. So these values are this method's, and aren't known to be a real contact's.", "properties": {}}, "notes": ["arsenic's chemical potential is against its layers as r²SCAN relaxed them, which lie much further apart than in grey arsenic", "every interface is clean and at 0 K; the search lets the outer 3 to 4 Å of each crystal mix, which for a reactive metal can take up most or all of the contact, as that may be only 11 Å thick", "the search is short and can miss the lowest arrangement, and the barriers have no image lowering or band bending", "the k-mesh is shifted to leave out the zone's centre, so states at a band's very edge aren't sampled; a negative barrier means that the Fermi level lies in the band, and its size is rough", "VASP supplied the band edges' small steps from the k-mesh to the true extrema, and the spin–orbit shift"], "electron_barrier_eV": 0.99, "hole_barrier_eV": 1.01, "hse06_band_gap_eV": 1.99, "interface_energy_J_per_m2": 1.05, "interface_energy_with_no_reservoir_J_per_m2": 1.28, "values_are": "means over the cells", "cells_without_a_result": 0, "barrier_standard_error_eV": 0.12, "barrier_standard_error_is": "from these cells' scatter", "chemical_potentials_against_the_elements_eV": {"Al": -0.63, "As": -0.63, "Ni": -0.07, "Sb": -0.2}, "cells": [{"contact_face": "(100)", "contact_strains_percent": [5.6, -3.1], "area_angstrom2": 96.7, "formula": "Al49As42Ni95Sb32", "electron_barrier_eV": 1.11, "hole_barrier_eV": 0.89, "interface_energy_J_per_m2": 1.02, "rough_electron_barriers_at_the_semiconductors_upper_and_lower_faces_from_the_field_in_its_middle_eV": [1.05, 1.16], "k_mesh": [4, 4, 1], "largest_force_eV_per_angstrom": 0.044, "relaxation_settled": true, "thickest_mixed_layer_angstrom": 0.0, "contact_atoms": 127, "contact_atoms_over_3.6_angstrom_from_the_semiconductors": 92, "structure_from_the_learned_potential": {"lattice_angstrom": [[4.014, 8.028, 0.0], [-8.028, 8.028, 0.0], [3.517, -1.936, 38.791]], "species": ["Sb", "Sb", "Ni", "Ni", "Ni", "Sb", "Ni", "Ni", "Sb", "Ni", "Ni", "Ni", "Ni", "Ni", "Ni", "Ni", "Ni", "Ni", "Ni", "Ni", "Ni", "Ni", "Sb", "Sb", "Ni", "Sb", "Ni", "Ni", "Sb", "Ni", "Ni", "Ni", "Al", "Al", "Al", "Al", "Al", "Al", "As", "As", "As", "As", "As", "As", "Al", "Al", "Al", "Al", "Al", "Al", "As", "As", "As", "As", "As", "As", "Al", "Al", "Al", "Al", "Al", "Al", "As", "As", "As", "As", "As", "As", "Al", "Al", "Al", "Al", "Al", "Al", "As", "As", "As", "As", "As", "As", "Al", "Al", "Al", "Al", "Al", "Al", "As", "As", "As", "As", "As", "As", "Al", "Al", "Al", "Al", "Al", "Al", "As", "As", "As", "As", "As", "As", "Al", "Al", "Al", "Al", "Al", "Al", "As", "As", "As", "As", "As", "As", "Al", "Al", "Al", "Al", "Al", "Al", "Al", "Ni", "Ni", "Ni", "Ni", "Ni", "Ni", "Sb", "Sb", "Ni", "Sb", "Sb", "Ni", "Ni", "Ni", "Ni", "Ni", "Sb", "Sb", "Ni", "Ni", "Ni", "Ni", "Ni", "Ni", "Sb", "Ni", "Ni", "Ni", "Sb", "Ni", "Ni", "Ni", "Ni", "Ni", "Ni", "Sb", "Sb", "Sb", "Sb", "Ni", "Ni", "Ni", "Ni", "Ni", "Ni", "Ni", "Ni", "Ni", "Ni", "Ni", "Ni", "Ni", "Ni", "Ni", "Ni", "Ni", "Ni", "Ni", "Ni", "Sb", "Sb", "Sb", "Sb", "Ni", "Ni", "Ni", "Ni", "Sb", "Sb", "Sb", "Sb", "Ni", "Ni", "Ni", "Ni", "Ni", "Ni", "Ni", "Ni", "Ni", "Ni", "Ni", "Ni", "Ni", "Ni", "Ni", "Ni", "Ni", "Ni", "Ni", "Ni", "Sb", "Sb", "Sb", "Sb"], "cartesian_positions_angstrom": [[-2.141, 8.806, -14.175], [0.834, 2.755, -14.123], [-4.669, 9.798, -14.178], [0.078, 10.302, -14.18], [-1.644, 3.794, -14.143], [-4.168, 4.8, -14.083], [-2.421, 11.331, -14.162], [-4.934, 12.299, -14.138], [2.923, 6.816, -14.022], [0.595, 5.307, -14.122], [-4.352, 7.312, -14.084], [-1.798, 6.322, -14.096], [0.423, 7.801, -14.05], [2.636, 9.331, -14.04], [-2.608, 13.824, -13.984], [-6.934, 8.281, -13.96], [-2.486, 4.938, -12.126], [-3.177, 9.866, -12.106], [2.067, 5.324, -12.075], [-0.068, 3.875, -12.057], [-5.684, 10.844, -12.064], [-0.699, 8.964, -12.061], [1.438, 10.414, -12.038], [-3.505, 12.304, -11.992], [-1.022, 11.408, -11.996], [-5.356, 8.35, -11.956], [-2.72, 7.428, -11.923], [2.027, 7.9, -11.85], [-0.274, 6.419, -11.863], [-4.747, 5.962, -11.74], [0.11, 1.417, -11.709], [-3.605, 14.777, -11.667], [-1.934, 9.876, -10.117], [-2.879, 5.901, -10.003], [2.673, 6.262, -10.002], [-6.517, 10.162, -9.887], [-2.108, 14.104, -9.828], [-1.232, 1.875, -9.748], [-2.116, 7.919, -8.601], [2.077, 4.169, -8.608], [-1.984, 3.992, -8.6], [-1.98, 11.937, -8.574], [-6.047, 8.124, -8.427], [2.013, 8.013, -8.433], [0.035, 4.12, -7.167], [-3.988, 11.998, -7.125], [0.028, 11.974, -7.129], [-0.093, 7.988, -7.142], [-4.026, 8.045, -7.06], [4.016, 8.043, -6.991], [0.003, 2.089, -5.695], [-0.003, 6.042, -5.671], [-0.012, 9.99, -5.699], [-4.011, 5.984, -5.705], [-4.011, 10.038, -5.657], [-4.006, 14.011, -5.674], [-2.007, 14.048, -4.257], [-6.021, 10.034, -4.257], [2.007, 6.021, -4.257], [-2.007, 2.007, -4.257], [-2.007, 6.021, -4.257], [-2.007, 10.034, -4.257], [-6.021, 8.028, -2.838], [2.007, 4.014, -2.838], [2.007, 8.028, -2.838], [-2.007, 4.014, -2.838], [-2.007, 8.028, -2.838], [-2.007, 12.041, -2.838], [-4.014, 4.014, -1.419], [-4.014, 8.028, -1.419], [-4.014, 12.041, -1.419], [0.0, 0.0, -1.419], [0.0, 4.014, -1.419], [0.0, 8.028, -1.419], [-4.014, 6.021, 0.0], [-4.014, 10.034, 0.0], [-4.014, 14.048, 0.0], [0.0, 2.007, 0.0], [0.0, 6.021, 0.0], [0.0, 10.034, 0.0], [2.007, 10.034, 1.419], [-2.007, 6.021, 1.419], [-2.007, 10.034, 1.419], [-6.021, 6.021, 1.419], [-6.021, 10.034, 1.419], [2.007, 6.021, 1.419], [-2.007, 4.014, 2.838], [-2.007, 8.028, 2.838], [-2.007, 12.041, 2.838], [-6.021, 8.028, 2.838], [2.007, 4.014, 2.838], [2.007, 8.028, 2.838], [0.0, 0.0, 4.257], [0.0, 4.014, 4.257], [0.0, 8.028, 4.257], [-4.014, 4.014, 4.257], [-4.014, 8.028, 4.257], [-4.014, 12.041, 4.257], [0.038, 2.008, 5.716], [0.015, 6.013, 5.665], [0.036, 10.038, 5.706], [-4.017, 6.025, 5.637], [-4.055, 10.04, 5.684], [-4.054, 14.039, 5.704], [-2.035, 10.062, 7.033], [-1.996, 13.999, 7.038], [-2.008, 5.987, 7.027], [-1.945, 1.979, 7.152], [1.958, 6.047, 7.169], [-6.007, 10.061, 7.2], [-2.028, 8.027, 8.406], [-6.029, 7.94, 8.52], [-1.894, 12.017, 8.514], [-1.97, 4.049, 8.524], [1.975, 8.044, 8.622], [1.965, 4.052, 8.627], [-3.99, 7.417, 9.766], [-3.917, 12.413, 9.795], [-3.958, 15.596, 9.998], [0.07, 11.423, 9.984], [-0.17, 8.5, 9.997], [-1.928, 5.419, 10.594], [1.815, 4.182, 11.167], [-4.2, 13.904, 11.686], [-1.279, 10.261, 11.838], [-3.628, 6.46, 11.862], [1.041, 9.529, 11.882], [-6.035, 7.424, 11.961], [-1.098, 7.56, 11.968], [-0.716, 2.8, 12.018], [-3.657, 8.994, 11.995], [-4.008, 11.468, 12.03], [1.503, 6.986, 12.062], [-1.748, 12.845, 12.1], [-0.335, 0.37, 12.148], [-0.251, 5.239, 12.172], [-6.224, 9.955, 12.182], [-3.243, 3.963, 12.162], [-2.665, 7.809, 14.08], [-0.399, 9.282, 14.102], [-2.325, 5.364, 14.122], [-4.874, 6.29, 14.126], [-2.874, 10.342, 14.119], [2.384, 5.812, 14.181], [-5.162, 8.755, 14.132], [-2.199, 2.803, 14.17], [-3.226, 12.809, 14.18], [-3.363, 15.318, 14.185], [2.087, 8.374, 14.189], [-0.1, 6.73, 14.213], [0.299, 1.751, 14.215], [-5.421, 11.331, 14.211], [-0.704, 11.764, 14.204], [0.158, 4.228, 14.308], [-6.168, 9.855, 16.272], [-4.158, 13.862, 16.313], [-1.164, 7.841, 16.252], [-3.169, 3.858, 16.273], [-0.684, 2.818, 16.319], [1.367, 6.868, 16.302], [-3.655, 8.857, 16.239], [-1.654, 12.874, 16.276], [3.63, 8.368, 16.285], [1.644, 4.389, 16.329], [-3.373, 6.376, 16.249], [-1.391, 10.377, 16.261], [1.111, 9.415, 16.269], [-0.87, 5.377, 16.311], [-5.855, 7.387, 16.267], [-3.858, 11.388, 16.281], [-2.199, 2.762, 18.395], [-0.177, 6.769, 18.383], [-5.178, 8.775, 18.366], [-3.166, 12.784, 18.392], [0.358, 1.761, 18.389], [2.371, 5.776, 18.402], [-2.666, 7.783, 18.364], [-0.659, 11.796, 18.383], [2.132, 8.32, 18.382], [0.121, 4.297, 18.398], [-4.881, 6.305, 18.376], [-2.884, 10.314, 18.376], [-3.372, 15.332, 18.381], [-5.386, 11.314, 18.389], [-2.396, 5.301, 18.388], [-0.39, 9.308, 18.369], [-6.174, 9.857, 20.479], [-4.144, 13.873, 20.491], [-1.165, 7.849, 20.472], [-3.168, 3.844, 20.502], [-0.66, 2.838, 20.494], [1.354, 6.85, 20.481], [-3.665, 8.857, 20.473], [-1.646, 12.874, 20.508], [3.646, 8.382, 20.474], [1.624, 4.372, 20.48], [-3.387, 6.372, 20.496], [-1.387, 10.397, 20.47], [1.145, 9.402, 20.468], [-0.877, 5.376, 20.494], [-5.859, 7.385, 20.478], [-3.858, 11.407, 20.482], [-2.191, 2.767, 22.604], [-0.195, 6.75, 22.561], [-5.204, 8.767, 22.58], [-3.153, 12.782, 22.632], [0.337, 1.758, 22.585], [2.404, 5.772, 22.575], [-2.679, 7.764, 22.579], [-0.651, 11.796, 22.626], [2.131, 8.325, 22.536], [0.144, 4.299, 22.596], [-4.879, 6.311, 22.621], [-2.9, 10.312, 22.569], [-3.36, 15.325, 22.577], [-5.395, 11.316, 22.56], [-2.396, 5.296, 22.641], [-0.39, 9.309, 22.54]]}, "structure_relaxed_in_r2scan": {"lattice_angstrom": [[4.014, 8.028, 0.0], [-8.028, 8.028, 0.0], [3.502, -1.936, 38.777]], "species": ["Sb", "Sb", "Ni", "Ni", "Ni", "Sb", "Ni", "Ni", "Sb", "Ni", "Ni", "Ni", "Ni", "Ni", "Ni", "Ni", "Ni", "Ni", "Ni", "Ni", "Ni", "Ni", "Sb", "Sb", "Ni", "Sb", "Ni", "Ni", "Sb", "Ni", "Ni", "Ni", "Al", "Al", "Al", "Al", "Al", "Al", "As", "As", "As", "As", "As", "As", "Al", "Al", "Al", "Al", "Al", "Al", "As", "As", "As", "As", "As", "As", "Al", "Al", "Al", "Al", "Al", "Al", "As", "As", "As", "As", "As", "As", "Al", "Al", "Al", "Al", "Al", "Al", "As", "As", "As", "As", "As", "As", "Al", "Al", "Al", "Al", "Al", "Al", "As", "As", "As", "As", "As", "As", "Al", "Al", "Al", "Al", "Al", "Al", "As", "As", "As", "As", "As", "As", "Al", "Al", "Al", "Al", "Al", "Al", "As", "As", "As", "As", "As", "As", "Al", "Al", "Al", "Al", "Al", "Al", "Al", "Ni", "Ni", "Ni", "Ni", "Ni", "Ni", "Sb", "Sb", "Ni", "Sb", "Sb", "Ni", "Ni", "Ni", "Ni", "Ni", "Sb", "Sb", "Ni", "Ni", "Ni", "Ni", "Ni", "Ni", "Sb", "Ni", "Ni", "Ni", "Sb", "Ni", "Ni", "Ni", "Ni", "Ni", "Ni", "Sb", "Sb", "Sb", "Sb", "Ni", "Ni", "Ni", "Ni", "Ni", "Ni", "Ni", "Ni", "Ni", "Ni", "Ni", "Ni", "Ni", "Ni", "Ni", "Ni", "Ni", "Ni", "Ni", "Ni", "Sb", "Sb", "Sb", "Sb", "Ni", "Ni", "Ni", "Ni", "Sb", "Sb", "Sb", "Sb", "Ni", "Ni", "Ni", "Ni", "Ni", "Ni", "Ni", "Ni", "Ni", "Ni", "Ni", "Ni", "Ni", "Ni", "Ni", "Ni", "Ni", "Ni", "Ni", "Ni", "Sb", "Sb", "Sb", "Sb"], "cartesian_positions_angstrom": [[-2.131, 8.808, -14.153], [0.84, 2.75, -14.122], [-4.662, 9.79, -14.201], [0.049, 10.3, -14.197], [-1.629, 3.787, -14.137], [-4.16, 4.799, -14.064], [-2.427, 11.323, -14.181], [-4.953, 12.298, -14.144], [2.931, 6.817, -14.005], [0.588, 5.287, -14.133], [-4.341, 7.302, -14.106], [-1.817, 6.319, -14.115], [0.439, 7.804, -14.06], [2.647, 9.327, -14.038], [-2.601, 13.824, -13.983], [-6.938, 8.277, -13.963], [-2.455, 4.924, -12.12], [-3.204, 9.849, -12.09], [2.059, 5.313, -12.076], [-0.04, 3.82, -12.021], [-5.66, 10.839, -12.09], [-0.681, 8.952, -12.05], [1.424, 10.41, -12.061], [-3.506, 12.293, -12.025], [-1.066, 11.388, -12.017], [-5.355, 8.326, -11.99], [-2.715, 7.412, -11.936], [2.01, 7.912, -11.852], [-0.276, 6.4, -11.903], [-4.726, 5.96, -11.734], [0.139, 1.36, -11.688], [-3.594, 14.75, -11.672], [-1.941, 9.864, -10.111], [-2.865, 5.905, -9.996], [2.682, 6.258, -9.998], [-6.492, 10.227, -9.92], [-2.101, 14.116, -9.815], [-1.26, 1.894, -9.767], [-2.104, 7.915, -8.587], [2.066, 4.191, -8.573], [-1.998, 3.996, -8.582], [-1.988, 11.936, -8.57], [-6.044, 8.159, -8.443], [2.023, 8.02, -8.432], [0.022, 4.129, -7.15], [-3.992, 12.002, -7.114], [0.017, 11.978, -7.117], [-0.076, 7.994, -7.135], [-4.028, 8.052, -7.058], [4.025, 8.05, -6.996], [0.002, 2.093, -5.688], [-0.004, 6.05, -5.659], [-0.014, 9.993, -5.689], [-4.015, 5.99, -5.699], [-4.011, 10.041, -5.647], [-4.002, 14.018, -5.669], [-2.007, 14.048, -4.257], [-6.021, 10.034, -4.257], [2.007, 6.021, -4.257], [-2.007, 2.007, -4.257], [-2.007, 6.021, -4.257], [-2.007, 10.034, -4.257], [-6.021, 8.028, -2.838], [2.007, 4.014, -2.838], [2.007, 8.028, -2.838], [-2.007, 4.014, -2.838], [-2.007, 8.028, -2.838], [-2.007, 12.041, -2.838], [-4.014, 4.014, -1.419], [-4.014, 8.028, -1.419], [-4.014, 12.041, -1.419], [0.0, 0.0, -1.419], [0.0, 4.014, -1.419], [0.0, 8.028, -1.419], [-4.014, 6.021, 0.0], [-4.014, 10.034, 0.0], [-4.014, 14.048, 0.0], [0.0, 2.007, 0.0], [0.0, 6.021, 0.0], [0.0, 10.034, 0.0], [2.007, 10.034, 1.419], [-2.007, 6.021, 1.419], [-2.007, 10.034, 1.419], [-6.021, 6.021, 1.419], [-6.021, 10.034, 1.419], [2.007, 6.021, 1.419], [-2.007, 4.014, 2.838], [-2.007, 8.028, 2.838], [-2.007, 12.041, 2.838], [-6.021, 8.028, 2.838], [2.007, 4.014, 2.838], [2.007, 8.028, 2.838], [0.0, 0.0, 4.257], [0.0, 4.014, 4.257], [0.0, 8.028, 4.257], [-4.014, 4.014, 4.257], [-4.014, 8.028, 4.257], [-4.014, 12.041, 4.257], [0.033, 2.009, 5.706], [0.012, 6.013, 5.667], [0.043, 10.038, 5.699], [-4.016, 6.028, 5.633], [-4.057, 10.041, 5.676], [-4.059, 14.041, 5.699], [-2.03, 10.056, 7.023], [-1.997, 14.011, 7.031], [-2.015, 5.983, 7.032], [-1.946, 1.981, 7.153], [1.958, 6.049, 7.173], [-6.012, 10.061, 7.186], [-2.021, 8.027, 8.413], [-6.034, 7.952, 8.508], [-1.882, 12.02, 8.489], [-1.944, 4.05, 8.538], [1.979, 8.051, 8.631], [1.981, 4.046, 8.622], [-3.998, 7.453, 9.765], [-3.893, 12.391, 9.796], [-3.946, 15.609, 10.011], [0.067, 11.438, 9.975], [-0.162, 8.487, 10.017], [-1.932, 5.433, 10.603], [1.809, 4.165, 11.155], [-4.227, 13.891, 11.678], [-1.263, 10.293, 11.816], [-3.647, 6.467, 11.857], [1.051, 9.522, 11.899], [-6.073, 7.385, 12.003], [-1.09, 7.539, 11.984], [-0.712, 2.783, 12.042], [-3.634, 9.004, 12.01], [-3.983, 11.465, 12.016], [1.488, 6.968, 12.095], [-1.738, 12.852, 12.125], [-0.362, 0.366, 12.149], [-0.256, 5.206, 12.176], [-6.231, 9.93, 12.172], [-3.235, 3.964, 12.157], [-2.666, 7.792, 14.077], [-0.424, 9.259, 14.088], [-2.344, 5.344, 14.133], [-4.873, 6.284, 14.136], [-2.877, 10.347, 14.127], [2.409, 5.802, 14.185], [-5.152, 8.738, 14.129], [-2.209, 2.789, 14.176], [-3.231, 12.801, 14.192], [-3.382, 15.309, 14.186], [2.087, 8.371, 14.191], [-0.107, 6.703, 14.239], [0.294, 1.748, 14.228], [-5.436, 11.314, 14.185], [-0.695, 11.748, 14.199], [0.173, 4.23, 14.319], [-6.162, 9.847, 16.262], [-4.155, 13.862, 16.327], [-1.174, 7.835, 16.241], [-3.178, 3.848, 16.274], [-0.679, 2.834, 16.314], [1.386, 6.879, 16.299], [-3.644, 8.875, 16.23], [-1.633, 12.886, 16.263], [3.62, 8.374, 16.28], [1.656, 4.395, 16.32], [-3.379, 6.393, 16.253], [-1.403, 10.377, 16.263], [1.088, 9.412, 16.266], [-0.884, 5.378, 16.318], [-5.866, 7.392, 16.268], [-3.866, 11.407, 16.274], [-2.188, 2.764, 18.39], [-0.16, 6.774, 18.369], [-5.172, 8.778, 18.365], [-3.157, 12.783, 18.385], [0.355, 1.758, 18.376], [2.373, 5.774, 18.402], [-2.663, 7.793, 18.358], [-0.66, 11.794, 18.379], [2.133, 8.332, 18.384], [0.128, 4.31, 18.394], [-4.88, 6.323, 18.368], [-2.892, 10.332, 18.38], [-3.391, 15.326, 18.381], [-5.404, 11.306, 18.382], [-2.415, 5.297, 18.377], [-0.407, 9.299, 18.363], [-6.19, 9.856, 20.472], [-4.149, 13.869, 20.491], [-1.171, 7.839, 20.47], [-3.185, 3.84, 20.492], [-0.652, 2.855, 20.484], [1.36, 6.865, 20.47], [-3.655, 8.872, 20.466], [-1.639, 12.89, 20.5], [3.648, 8.393, 20.476], [1.621, 4.381, 20.479], [-3.398, 6.379, 20.479], [-1.388, 10.405, 20.46], [1.14, 9.416, 20.455], [-0.895, 5.383, 20.475], [-5.868, 7.399, 20.468], [-3.874, 11.42, 20.48], [-2.185, 2.764, 22.593], [-0.189, 6.735, 22.551], [-5.196, 8.765, 22.567], [-3.14, 12.774, 22.632], [0.335, 1.767, 22.584], [2.407, 5.778, 22.574], [-2.684, 7.753, 22.565], [-0.655, 11.793, 22.619], [2.129, 8.338, 22.508], [0.142, 4.311, 22.574], [-4.885, 6.314, 22.607], [-2.903, 10.314, 22.554], [-3.367, 15.319, 22.57], [-5.415, 11.307, 22.549], [-2.419, 5.286, 22.621], [-0.408, 9.301, 22.525]]}}, {"contact_face": "(010)", "contact_strains_percent": [5.7, 0.2], "area_angstrom2": 80.6, "formula": "Al45As44Ni77Sb24", "electron_barrier_eV": 0.87, "hole_barrier_eV": 1.13, "interface_energy_J_per_m2": 1.07, "rough_electron_barriers_at_the_semiconductors_upper_and_lower_faces_from_the_field_in_its_middle_eV": [0.81, 0.93], "k_mesh": [4, 4, 1], "largest_force_eV_per_angstrom": 0.048, "relaxation_settled": true, "thickest_mixed_layer_angstrom": 0.6, "contact_atoms": 101, "contact_atoms_over_3.6_angstrom_from_the_semiconductors": 70, "structure_from_the_learned_potential": {"lattice_angstrom": [[4.014, 8.028, 0.0], [-8.028, 4.014, 0.0], [-0.263, 2.028, 41.579]], "species": ["Ni", "Ni", "Ni", "Ni", "Ni", "Ni", "Ni", "Ni", "Ni", "Sb", "Sb", "Ni", "Sb", "Sb", "Ni", "Ni", "Ni", "Ni", "Ni", "Ni", "Ni", "As", "As", "As", "As", "Al", "Al", "Al", "Al", "Al", "As", "As", "As", "As", "As", "Al", "Al", "Al", "Al", "Al", "As", "As", "As", "As", "As", "Al", "Al", "Al", "Al", "Al", "As", "As", "As", "As", "As", "Al", "Al", "Al", "Al", "Al", "As", "As", "As", "As", "As", "Al", "Al", "Al", "Al", "Al", "As", "As", "As", "As", "As", "Al", "Al", "Al", "Al", "Al", "As", "As", "As", "As", "As", "Al", "Al", "Al", "Al", "Al", "As", "As", "As", "As", "As", "Al", "Al", "Al", "Al", "Al", "As", "As", "As", "As", "As", "Al", "Ni", "Al", "Al", "Al", "Al", "Ni", "Ni", "Ni", "Ni", "Ni", "Ni", "Ni", "Sb", "Ni", "Sb", "Sb", "Ni", "Ni", "Ni", "Sb", "Ni", "Ni", "Ni", "Ni", "Ni", "Ni", "Ni", "Ni", "Sb", "Sb", "Sb", "Sb", "Ni", "Ni", "Ni", "Ni", "Ni", "Ni", "Ni", "Ni", "Ni", "Ni", "Ni", "Ni", "Sb", "Sb", "Sb", "Sb", "Ni", "Ni", "Ni", "Ni", "Ni", "Ni", "Ni", "Ni", "Ni", "Ni", "Ni", "Ni", "Sb", "Sb", "Sb", "Sb", "Ni", "Ni", "Ni", "Ni", "Ni", "Ni", "Ni", "Ni", "Ni", "Ni", "Ni", "Ni", "Sb", "Sb", "Sb", "Sb", "Ni", "Ni", "Ni", "Ni"], "cartesian_positions_angstrom": [[-0.062, 7.984, -14.909], [-4.029, 10.022, -14.823], [1.632, 4.732, -14.828], [-5.997, 6.082, -14.761], [-2.426, 6.675, -14.821], [-2.002, 4.019, -14.753], [-3.753, 2.305, -13.703], [-7.621, 4.399, -13.64], [-0.368, 5.717, -13.544], [2.143, 7.045, -13.505], [-2.1, 9.015, -13.492], [-4.435, 7.76, -13.492], [-3.968, 4.914, -13.392], [0.023, 3.106, -13.388], [0.027, 8.031, -12.477], [-1.709, 1.446, -12.375], [-2.328, 6.61, -12.316], [-5.988, 5.998, -12.22], [1.7, 4.835, -12.237], [-5.75, 3.248, -12.211], [-4.002, 10.025, -11.746], [-3.886, 1.991, -11.388], [0.27, 0.543, -11.363], [-0.1, 6.109, -11.277], [-4.275, 7.439, -11.251], [-2.283, 10.127, -10.061], [2.312, 5.899, -10.052], [-1.832, 1.897, -9.988], [-2.17, 6.116, -9.934], [-6.031, 6.017, -9.845], [-2.004, 3.998, -8.625], [2.033, 7.934, -8.561], [-2.024, 8.122, -8.537], [-5.975, 3.985, -8.471], [1.95, 4.029, -8.455], [0.008, 8.03, -7.142], [-8.023, 4.018, -7.093], [-4.022, 8.025, -7.088], [-3.967, 3.965, -7.097], [-0.053, 4.059, -7.086], [0.015, 10.006, -5.682], [-4.0, 5.997, -5.697], [-4.015, 10.036, -5.677], [-0.013, 2.025, -5.693], [-0.014, 6.052, -5.683], [2.007, 6.021, -4.257], [-2.007, 2.007, -4.257], [-2.007, 6.021, -4.257], [-2.007, 10.034, -4.257], [-6.021, 6.021, -4.257], [2.007, 8.028, -2.838], [-2.007, 4.014, -2.838], [-2.007, 8.028, -2.838], [-6.021, 4.014, -2.838], [2.007, 4.014, -2.838], [-4.014, 8.028, -1.419], [4.014, 8.028, -1.419], [0.0, 4.014, -1.419], [0.0, 8.028, -1.419], [-4.014, 4.014, -1.419], [-4.014, 10.034, 0.0], [0.0, 2.007, 0.0], [0.0, 6.021, 0.0], [-4.014, 2.007, 0.0], [-4.014, 6.021, 0.0], [-2.007, 6.021, 1.419], [-2.007, 10.034, 1.419], [-6.021, 6.021, 1.419], [2.007, 6.021, 1.419], [-2.007, 2.007, 1.419], [-2.007, 8.028, 2.838], [-6.021, 4.014, 2.838], [2.007, 4.014, 2.838], [2.007, 8.028, 2.838], [-2.007, 4.014, 2.838], [0.0, 4.014, 4.257], [0.0, 8.028, 4.257], [-4.014, 4.014, 4.257], [-4.014, 8.028, 4.257], [0.0, 0.0, 4.257], [0.016, 6.015, 5.702], [-4.06, 2.003, 5.69], [-3.999, 6.015, 5.651], [-4.011, 10.049, 5.701], [0.021, 2.007, 5.692], [-2.027, 2.009, 7.044], [-2.016, 6.024, 7.074], [-5.968, 5.993, 7.085], [2.024, 6.009, 7.129], [-2.034, 10.07, 7.16], [-2.083, 4.006, 8.472], [1.976, 8.07, 8.504], [-5.937, 7.963, 8.522], [-2.102, 8.006, 8.525], [-5.954, 4.07, 8.636], [-0.02, 3.961, 9.73], [-0.093, 8.146, 9.862], [-0.035, 0.096, 9.913], [-4.01, 7.959, 10.092], [-3.917, 4.007, 10.116], [0.13, 6.027, 10.926], [-3.735, 10.135, 11.315], [-0.178, 2.121, 11.392], [-0.026, 9.978, 11.494], [-3.74, 5.774, 11.961], [2.105, 5.932, 12.337], [-4.332, 7.995, 12.457], [-6.143, 6.537, 12.649], [-2.136, 1.098, 12.872], [-2.062, 10.99, 12.878], [-0.519, 5.136, 13.025], [-0.476, 2.754, 13.772], [-4.862, 4.774, 13.87], [-0.207, 10.012, 13.941], [-2.567, 5.984, 13.965], [3.729, 8.024, 14.029], [1.595, 4.397, 14.079], [1.367, 7.084, 14.206], [-0.974, 7.782, 14.982], [-4.472, 7.115, 15.09], [-2.722, 3.739, 15.101], [-4.615, 9.77, 15.162], [-2.255, 11.082, 15.205], [-2.122, 1.215, 15.238], [-0.373, 5.195, 15.296], [-6.765, 5.753, 15.29], [-0.311, 10.013, 16.45], [-2.424, 6.101, 16.479], [-0.675, 2.86, 16.499], [-4.692, 4.754, 16.485], [-2.719, 8.766, 16.534], [3.713, 8.049, 16.562], [1.642, 4.128, 16.574], [1.302, 6.775, 16.58], [-2.251, 11.053, 17.792], [1.732, 9.07, 17.789], [-4.34, 7.072, 17.765], [-0.33, 5.09, 17.844], [-2.755, 3.767, 17.739], [-6.768, 5.793, 17.823], [-0.76, 7.762, 17.716], [-4.768, 9.796, 17.775], [-4.737, 4.769, 19.06], [-0.744, 2.771, 19.077], [-2.746, 8.77, 19.076], [1.279, 6.785, 19.095], [-0.297, 10.055, 19.075], [3.712, 8.065, 19.106], [-2.361, 6.069, 19.09], [1.677, 4.068, 19.132], [-2.783, 3.78, 20.369], [-6.792, 5.791, 20.395], [-0.766, 7.784, 20.342], [-4.769, 9.794, 20.37], [-2.282, 11.06, 20.365], [1.733, 9.058, 20.368], [-4.312, 7.048, 20.376], [-0.299, 5.049, 20.401], [-0.307, 10.069, 21.632], [3.709, 8.069, 21.648], [-2.337, 6.052, 21.653], [1.688, 4.049, 21.676], [-4.766, 4.778, 21.675], [-0.754, 2.775, 21.683], [-2.735, 8.767, 21.66], [1.28, 6.771, 21.666], [-2.288, 11.07, 22.939], [1.733, 9.064, 22.942], [-4.304, 7.04, 22.971], [-0.289, 5.038, 22.977], [-2.803, 3.79, 22.988], [-6.814, 5.802, 23.005], [-0.746, 7.767, 22.924], [-4.752, 9.786, 22.94], [-4.778, 4.774, 24.282], [-0.766, 2.782, 24.285], [-2.707, 8.752, 24.193], [1.314, 6.754, 24.194], [-0.315, 10.083, 24.199], [3.708, 8.089, 24.235], [-2.339, 6.034, 24.25], [1.686, 4.045, 24.269], [-2.803, 3.798, 25.631], [-6.809, 5.827, 25.639], [-0.717, 7.735, 25.473], [-4.709, 9.761, 25.491], [-2.274, 11.076, 25.521], [1.721, 9.061, 25.514], [-4.308, 6.988, 25.59], [-0.272, 5.018, 25.583]]}, "structure_relaxed_in_r2scan": {"lattice_angstrom": [[4.014, 8.028, 0.0], [-8.028, 4.014, 0.0], [-0.268, 2.034, 41.553]], "species": ["Ni", "Ni", "Ni", "Ni", "Ni", "Ni", "Ni", "Ni", "Ni", "Sb", "Sb", "Ni", "Sb", "Sb", "Ni", "Ni", "Ni", "Ni", "Ni", "Ni", "Ni", "As", "As", "As", "As", "Al", "Al", "Al", "Al", "Al", "As", "As", "As", "As", "As", "Al", "Al", "Al", "Al", "Al", "As", "As", "As", "As", "As", "Al", "Al", "Al", "Al", "Al", "As", "As", "As", "As", "As", "Al", "Al", "Al", "Al", "Al", "As", "As", "As", "As", "As", "Al", "Al", "Al", "Al", "Al", "As", "As", "As", "As", "As", "Al", "Al", "Al", "Al", "Al", "As", "As", "As", "As", "As", "Al", "Al", "Al", "Al", "Al", "As", "As", "As", "As", "As", "Al", "Al", "Al", "Al", "Al", "As", "As", "As", "As", "As", "Al", "Ni", "Al", "Al", "Al", "Al", "Ni", "Ni", "Ni", "Ni", "Ni", "Ni", "Ni", "Sb", "Ni", "Sb", "Sb", "Ni", "Ni", "Ni", "Sb", "Ni", "Ni", "Ni", "Ni", "Ni", "Ni", "Ni", "Ni", "Sb", "Sb", "Sb", "Sb", "Ni", "Ni", "Ni", "Ni", "Ni", "Ni", "Ni", "Ni", "Ni", "Ni", "Ni", "Ni", "Sb", "Sb", "Sb", "Sb", "Ni", "Ni", "Ni", "Ni", "Ni", "Ni", "Ni", "Ni", "Ni", "Ni", "Ni", "Ni", "Sb", "Sb", "Sb", "Sb", "Ni", "Ni", "Ni", "Ni", "Ni", "Ni", "Ni", "Ni", "Ni", "Ni", "Ni", "Ni", "Sb", "Sb", "Sb", "Sb", "Ni", "Ni", "Ni", "Ni"], "cartesian_positions_angstrom": [[-0.06, 7.994, -14.903], [-4.008, 10.052, -14.771], [1.647, 4.712, -14.813], [-6.007, 6.085, -14.766], [-2.418, 6.676, -14.811], [-2.012, 3.994, -14.739], [-3.772, 2.316, -13.655], [-7.643, 4.432, -13.618], [-0.363, 5.7, -13.524], [2.143, 7.051, -13.492], [-2.097, 8.994, -13.486], [-4.433, 7.756, -13.469], [-3.966, 4.93, -13.39], [0.01, 3.113, -13.378], [0.019, 8.022, -12.499], [-1.717, 1.469, -12.36], [-2.324, 6.592, -12.301], [-5.992, 6.012, -12.244], [1.715, 4.82, -12.23], [-5.8, 3.265, -12.214], [-4.006, 9.961, -11.751], [-3.908, 1.967, -11.351], [0.28, 0.552, -11.326], [-0.099, 6.127, -11.244], [-4.268, 7.43, -11.204], [-2.252, 10.105, -10.069], [2.277, 5.922, -10.057], [-1.834, 1.91, -9.995], [-2.166, 6.106, -9.929], [-6.039, 6.026, -9.872], [-2.008, 3.995, -8.617], [2.035, 7.948, -8.562], [-2.027, 8.114, -8.529], [-5.972, 3.987, -8.483], [1.943, 4.035, -8.458], [0.008, 8.028, -7.14], [-8.015, 4.019, -7.099], [-4.032, 8.023, -7.087], [-3.972, 3.961, -7.097], [-0.057, 4.061, -7.083], [0.014, 10.005, -5.673], [-4.001, 5.996, -5.689], [-4.015, 10.037, -5.67], [-0.012, 2.024, -5.686], [-0.013, 6.051, -5.671], [2.007, 6.021, -4.257], [-2.007, 2.007, -4.257], [-2.007, 6.021, -4.257], [-2.007, 10.034, -4.257], [-6.021, 6.021, -4.257], [2.007, 8.028, -2.838], [-2.007, 4.014, -2.838], [-2.007, 8.028, -2.838], [-6.021, 4.014, -2.838], [2.007, 4.014, -2.838], [-4.014, 8.028, -1.419], [4.014, 8.028, -1.419], [0.0, 4.014, -1.419], [0.0, 8.028, -1.419], [-4.014, 4.014, -1.419], [-4.014, 10.034, 0.0], [0.0, 2.007, 0.0], [0.0, 6.021, 0.0], [-4.014, 2.007, 0.0], [-4.014, 6.021, 0.0], [-2.007, 6.021, 1.419], [-2.007, 10.034, 1.419], [-6.021, 6.021, 1.419], [2.007, 6.021, 1.419], [-2.007, 2.007, 1.419], [-2.007, 8.028, 2.838], [-6.021, 4.014, 2.838], [2.007, 4.014, 2.838], [2.007, 8.028, 2.838], [-2.007, 4.014, 2.838], [0.0, 4.014, 4.257], [0.0, 8.028, 4.257], [-4.014, 4.014, 4.257], [-4.014, 8.028, 4.257], [0.0, 0.0, 4.257], [0.017, 6.014, 5.69], [-4.059, 2.003, 5.685], [-3.995, 6.014, 5.646], [-4.01, 10.05, 5.695], [0.017, 2.007, 5.684], [-2.029, 2.005, 7.052], [-2.008, 6.013, 7.077], [-5.97, 5.982, 7.082], [2.02, 6.012, 7.129], [-2.035, 10.073, 7.167], [-2.09, 4.0, 8.478], [1.973, 8.067, 8.505], [-5.944, 7.957, 8.5], [-2.089, 8.0, 8.51], [-5.955, 4.069, 8.638], [-0.019, 3.938, 9.739], [-0.091, 8.139, 9.882], [-0.04, 0.08, 9.928], [-4.01, 7.947, 10.06], [-3.92, 4.017, 10.149], [0.156, 6.007, 10.91], [-3.708, 10.098, 11.265], [-0.17, 2.101, 11.404], [-0.019, 9.974, 11.509], [-3.743, 5.784, 11.985], [2.14, 5.987, 12.344], [-4.342, 8.003, 12.406], [-6.14, 6.542, 12.659], [-2.129, 1.08, 12.864], [-2.088, 10.952, 12.875], [-0.49, 5.181, 13.034], [-0.492, 2.775, 13.796], [-4.878, 4.746, 13.862], [-0.22, 9.986, 13.961], [-2.562, 5.984, 13.972], [3.735, 8.061, 14.068], [1.597, 4.408, 14.073], [1.372, 7.123, 14.212], [-0.967, 7.76, 15.013], [-4.459, 7.11, 15.085], [-2.737, 3.753, 15.105], [-4.633, 9.784, 15.172], [-2.267, 11.051, 15.204], [-2.104, 1.253, 15.24], [-0.36, 5.178, 15.311], [-6.75, 5.768, 15.294], [-0.327, 10.0, 16.445], [-2.431, 6.08, 16.48], [-0.666, 2.876, 16.482], [-4.711, 4.745, 16.479], [-2.733, 8.772, 16.516], [3.716, 8.078, 16.57], [1.648, 4.144, 16.566], [1.293, 6.788, 16.581], [-2.271, 11.06, 17.793], [1.708, 9.068, 17.783], [-4.35, 7.081, 17.748], [-0.332, 5.101, 17.842], [-2.787, 3.756, 17.733], [-6.776, 5.81, 17.819], [-0.793, 7.76, 17.723], [-4.777, 9.827, 17.782], [-4.742, 4.767, 19.054], [-0.743, 2.767, 19.061], [-2.743, 8.766, 19.069], [1.281, 6.79, 19.106], [-0.306, 10.053, 19.065], [3.717, 8.087, 19.106], [-2.364, 6.052, 19.078], [1.685, 4.063, 19.125], [-2.772, 3.771, 20.361], [-6.78, 5.792, 20.397], [-0.761, 7.773, 20.341], [-4.754, 9.791, 20.361], [-2.264, 11.049, 20.365], [1.743, 9.058, 20.366], [-4.289, 7.034, 20.365], [-0.276, 5.039, 20.394], [-0.315, 10.066, 21.625], [3.706, 8.07, 21.646], [-2.334, 6.051, 21.642], [1.691, 4.064, 21.669], [-4.762, 4.774, 21.658], [-0.75, 2.775, 21.669], [-2.735, 8.768, 21.653], [1.285, 6.769, 21.661], [-2.305, 11.08, 22.94], [1.724, 9.066, 22.942], [-4.317, 7.047, 22.963], [-0.304, 5.04, 22.976], [-2.82, 3.79, 22.97], [-6.827, 5.818, 22.999], [-0.756, 7.776, 22.916], [-4.767, 9.798, 22.936], [-4.792, 4.786, 24.266], [-0.79, 2.783, 24.281], [-2.706, 8.748, 24.184], [1.315, 6.757, 24.192], [-0.309, 10.089, 24.177], [3.713, 8.102, 24.238], [-2.345, 6.03, 24.228], [1.684, 4.049, 24.25], [-2.813, 3.8, 25.624], [-6.803, 5.834, 25.633], [-0.719, 7.731, 25.47], [-4.697, 9.764, 25.482], [-2.274, 11.076, 25.51], [1.708, 9.038, 25.515], [-4.304, 6.988, 25.578], [-0.272, 5.033, 25.573]]}}], "notes_on_the_results": {"notes": ["the search could add or remove atoms at the chemical potentials given, as if from a reservoir, and the interface energy includes what that gained; had the two crystals been their only source, with pure elements left over, the same cells would give 1.28 J/m², or less if those elements reacted in turn"]}, "run_times": ["structure search with the learned potential PET-MAD, 2 runs (190 to 218 atoms): 1,080 to 1,179 s each on 16 vCPUs (AMD EPYC).", "r²SCAN relaxation in our DFT code (218 atoms): 261 s on 60 vCPUs (AMD EPYC).", "r²SCAN single point in our DFT code (218 atoms): 2,231 s on 60 vCPUs (AMD EPYC).", "r²SCAN relaxation in our DFT code (190 atoms): 550 s on 16 vCPUs (Intel Xeon).", "r²SCAN single point in our DFT code (190 atoms): 372 s on 60 vCPUs (Intel Xeon)."]}